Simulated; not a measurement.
{"formula": "CaMg(AsO4)F", "space_group": "C2/c", "property": "Pockels effect", "method": {"name": "the symmetry of the structure as r²SCAN relaxed it, within 0.03 Å", "program": "dft", "known_error": "It is exact for that structure, but the relaxation can lose a weak distortion, and can't find one that the starting structure's symmetry forbids."}, "notes": ["The remaining notes are on the crystal's structure and ground state.", "The gap in r²SCAN is typically 20 to 30% too narrow, by our tests."], "values": {"largest_r_pm_per_V": 0.0, "largest_n3r_pm_per_V": 0.0, "largest_n3r_over_the_permittivity_along_the_field_pm_per_V": 0.0}, "structure": {"cell": {"a": 6.698, "b": 8.944, "c": 7.066, "beta": 113.42}, "sites": [["Ca", "4e", 0, 0.3322, 0.25], ["Mg", "4a", 0, 0, 0], ["As", "4e", 0, 0.6787, 0.25], ["O", "8f", 0.1133, 0.2152, 0.6203], ["O", "8f", 0.179, 0.438, 0.9231], ["F", "4e", 0, 0.0818, 0.25]], "relaxed_in": "r²SCAN", "starting_structure": "a calculated one from the Materials Project"}, "ground_state": {"method": "r²SCAN", "program": "dft", "energy_above_hull_meV_per_atom": 0, "magnetic_order": "none"}, "notes_on_the_results": {"notes": ["It is zero, since the crystal has an inversion centre.", "The remaining notes are on the crystal's structure and ground state.", "The crystal's relaxation began in space group Cc with 16 atoms in the primitive cell, and ended within 0.03 Å of the higher symmetry of space group C2/c."]}}